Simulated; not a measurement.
{"formula": "BaMn2P2", "space_group": "I4/mmm", "property": "Bader charges", "method": {"name": "r²SCAN, with Bader's analysis of the density", "program": "our DFT code", "known_error": "In our tests on over 100 crystals, our DFT code's and VASP's mean charges of an element differed by 0.01 e in the median, and by about 0.3 e at most, in perchlorates, where our DFT code's match a calculation with all the electrons."}, "notes": ["A Bader charge is not an oxidation state: in a salt it's usually smaller, and in an alloy it also counts how the atoms share the space.", "Our own script averages the atoms' charges, and gives any maximum of the density on a bond between two like atoms of a non-metal or metalloid to those atoms.", "The remaining notes are on the crystal's structure and ground state.", "r²SCAN can choose the wrong magnetic order, or give one to a crystal that really has none."], "caution": "The crystal's structure or ground state is in some doubt; see the notes after the results.", "values": {"mean_charges_e": {"Ba": 1.38, "Mn": 0.82, "P": -1.51}, "mean_basin_volumes_Å3": {"Ba": 26.6, "Mn": 12.9, "P": 27.1}}, "structure": {"cell": {"a": 4.036, "c": 13.072}, "sites": [["Ba", "2a", 0, 0, 0], ["Mn", "4d", 0, 0.5, 0.25], ["P", "4e", 0, 0, 0.3545]], "relaxed_in": "r²SCAN", "starting_structure": "a calculated one from the Materials Project"}, "ground_state": {"method": "r²SCAN", "program": "our DFT code", "energy_above_hull_meV_per_atom": 0, "magnetic_order": "antiferromagnetic"}, "notes_on_the_results": {"notes": ["The remaining notes are on the crystal's structure and ground state.", "Without a U, the gap in r²SCAN of a compound with moments on an open d shell can be several times too narrow."]}, "run_times": {"this_property": ["Our DFT code, r²SCAN single point with Bader charges (5 atoms, 400 k-points, spin-polarised): 17 s on 4 vCPUs (AMD EPYC)."]}}